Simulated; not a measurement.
{"formula": "La2Zn2Si3", "space_group": "Cmcm", "property": "orbital make-up of the electronic states", "method": {"name": "r²SCAN, with Löwdin's projections of the states", "program": "our DFT code", "known_error": "In our tests on 61 crystals, our DFT code and VASP agreed within 0.05 eV on a centre and 1 point on a share nine times in ten, but another choice of orbitals often changes a share by 10 to 60% of itself, and typically moves a centre by 0.1 eV, or by 0.3 for an early metal's d and 0.7 for a metal's p."}, "notes": ["Our DFT code projects the states on free atoms' orbitals, made orthogonal by Löwdin's method, and our own script averages over energy, so counts and shares are approximate.", "A shell's centre is the mean energy of the middle 80% of its filled states, over all its element's atoms, and its marks are the means around their 10% and 90% points. Its count includes its share of the bonds, so a formally empty shell has one too.", "In our tests against measurement (in arXiv:1505.05245 and arXiv:2007.11150), r²SCAN put the d states of Zn and Cd 1.6 to 3.2 eV too high.", "Energies are from the Fermi level, and states are counted down to −12 eV, or −17 for La 5d, Zn 3d and Si 3p. A shell may have gaps between its marks, so its centre is a mean and needn't be a level. Weight in a distant band can pull a mark far out, and the centre too.", "Densities of states are of both spins, and are converged to about 5%, except beside narrow peaks and in dips. Those at the Fermi level are averaged over about 0.1 eV, so beside a steep edge they take in its tail.", "The rest of the states lies in shells that aren't named, such as most elements' outer s, or in no orbital, as between the atoms. Most metals' empty p shells aren't projected on, so their neighbours' counts and shares take in part of that weight.", "The d shell of La is wide enough to take in part of the neighbours' states, so its weight in the filled states and at the Fermi level can be too high.", "The f shell of La is empty in the free atom, so its count is mixed in from other states, and its weight in the filled states and at the Fermi level depends much on the projection."], "values": {"filled_shells": {"La 5d": {"electrons_per_atom": 2.5, "centre_eV": -2.7, "lower_mark_eV": -7.9, "upper_mark_eV": -0.4}, "La 4f": {"electrons_per_atom": 0.2, "centre_eV": -1.85, "lower_mark_eV": -5.8, "upper_mark_eV": -0.2}, "Zn 3d": {"electrons_per_atom": 9.9, "centre_eV": -8.0, "lower_mark_eV": -8.5, "upper_mark_eV": -7.6}, "Si 3p": {"electrons_per_atom": 3.1, "centre_eV": -3.23, "lower_mark_eV": -7.0, "upper_mark_eV": -1.3}}, "states_at_the_fermi_level_per_eV_per_atom": 0.35, "mean_states_per_eV_per_atom_in_ranges_from_the_fermi_level": {"−1.5 to 0 eV": 0.32, "−0.3 to 0 eV": 0.39, "0 to 0.3 eV": 0.33, "0 to 1.5 eV": 0.56}, "shares_at_the_fermi_level_percent": {"La 5d": 44, "Si 3p": 26, "La 4f": 8, "Zn 3d": 1, "the rest": 21}, "states_at_the_fermi_level_per_eV_per_atom_of_its_element": {"La 5d": 0.53, "La 4f": 0.095, "Zn 3d": 0.012, "Si 3p": 0.21}}, "structure": {"cell": {"a": 4.383, "b": 18.91, "c": 6.95}, "sites": [["La", "4c", 0, 0.0486, 0.25], ["La", "4c", 0, 0.8373, 0.25], ["Zn", "8f", 0, 0.3251, 0.5694], ["Si", "4c", 0, 0.2146, 0.25], ["Si", "8f", 0, 0.4428, 0.0792]], "relaxed_in": "r²SCAN", "starting_structure": "a calculated one from the Alexandria database"}, "ground_state": {"method": "r²SCAN", "program": "our DFT code", "energy_above_hull_meV_per_atom": 104, "magnetic_order": "none"}, "notes_on_the_results": {"notes": ["Within 1.5 eV of the Fermi level the density of states, per eV and atom and averaged over about 0.1 eV, is highest (0.83) at the upper end of that range. Within 1.5 eV of the Fermi level it is lowest (0.19) at −0.80 eV."]}, "run_times": {"this_property": ["Our DFT code, r²SCAN single point with density of states (14 atoms, 320 k-points, 2,250-point k-mesh for the density of states): 69 s on 16 vCPUs (Intel Xeon)."]}}